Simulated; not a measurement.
{"formula": "Bi2ZnB2O7", "space_group": "Pba2", "property": "the electronic and static permittivities, Born charges and optical vibrations at Γ", "method": {"name": "the dielectric response, starting from the crystal as relaxed in r²SCAN+rVV10", "program": "our DFT code", "run_in": "r²SCAN+rVV10", "as_run": ["Our DFT code calculated the response to a field by perturbation theory in r²SCAN, and the vibrations at Γ from displacements in r²SCAN+rVV10, for the relaxed crystal."], "by_quantity": ["birefringence: r²SCAN, of the electrons alone, at long wavelengths; in size", "electronic permittivity: r²SCAN", "refractive index: r²SCAN, of the electrons alone, at long wavelengths"], "in_general": "Perturbation theory gives the electronic permittivity and, except in most magnets, the Born charges. Where it can't take the ground state's functional, another stands in. Harmonic vibrations give the ions' part. Against measurements, r²SCAN's electronic permittivity was typically 5% off (HSE06's 2%), at worst 31% high or 66% low, and the top frequency 3%. Across 120 crystals, r²SCAN's static permittivity was typically 4% off below 20, and 21% above. Our DFT code gives the electrons' response and force constants. A repeat uses VASP. Our own scripts take slopes where runs give only forces or Berry phases, impose symmetry and sum rules, find the modes, and apply Gonze and Lee's formulas."}, "notes": ["Our DFT code calculated the response to a field by perturbation theory in r²SCAN, and the vibrations at Γ from displacements in r²SCAN+rVV10, for the relaxed crystal."], "values": {"electronic_permittivity": "4.3 (in r²SCAN)", "static_permittivity": 19.0, "refractive_index": "2.075 (in r²SCAN)", "birefringence": "0.067 (in r²SCAN)", "lowest_optical_vibration_at_Γ_in_cm⁻¹": 52, "highest_vibration_at_Γ_without_the_longitudinal_shift_in_cm⁻¹": 1384, "highest_vibration_at_Γ_with_the_longitudinal_shift_in_cm⁻¹": 1428}, "structure": {"cell": {"a": 10.784, "b": 10.934, "c": 4.89}, "sites": [["Bi", "4c", 0.0139, 0.186, 0], ["Bi", "4c", 0.1795, 0.5304, -0.0026], ["Zn", "4c", 0.2404, 0.2584, 0.5095], ["B", "4c", 0.0153, 0.6275, 0.455], ["B", "4c", 0.1162, 0.9798, 0.497], ["O", "2a", 0, 0, 0.6226], ["O", "2b", 0, 0.5, 0.3638], ["O", "4c", 0.0212, 0.6407, 0.7516], ["O", "4c", 0.0859, 0.2971, 0.3312], ["O", "4c", 0.1309, 0.6724, 0.3126], ["O", "4c", 0.1342, 0.0217, 0.24], ["O", "4c", 0.1989, 0.9154, 0.646], ["O", "4c", 0.1995, 0.1737, 0.8429]], "relaxed_in": "r²SCAN+rVV10", "starting_structure": "a measured one from the Crystallography Open Database"}, "notes_on_the_results": {"notes": ["Electronic permittivity ε∞, with the ions held: 4.44 along a, 4.16 along b and 4.31 along c, with a mean of 4.30. Well below the gap and above the vibrations, the mean gives a refractive index of 2.075, and the birefringence is 0.067.", "Born charges in e, as means over directions, with their range over an element's sites: Bi +4.12 to +4.37, Zn +2.23, B +2.34 to +2.66, O −2.41 to −2.13.", "Static permittivity, with the ions free and the cell held: 26.7 along a, 16.8 along b and 13.5 along c, with a mean of 19.0. Of the 14.7 that the ions add to the mean, 2.02 comes from the vibration at 57 cm⁻¹ (kinetic energy 86% Bi) and 1.68 from that at 100 cm⁻¹ (42% Bi, 34% O and 19% Zn). The polar vibrations' mean frequency, weighted by what each adds and taken over inverse squares, is 105 cm⁻¹.", "Optical vibrations at Γ, without the longitudinal shift, run from 52 to 1384 cm⁻¹, and number 141. The lowest one's kinetic energy is 52% Bi and 37% O, and the highest one's 74% B and 26% O. With the field that a long polar wave brings, the highest frequency in any direction is 1428 cm⁻¹."]}, "run_times": {"this_calculation": ["Our DFT code, r²SCAN+rVV10 finite-difference Γ-point phonons with their ground state (48 atoms, 24 k-points): 87 min on 16 vCPUs (Intel Xeon).", "Our DFT code, r²SCAN DFPT permittivity and Born charges with their ground state (48 atoms, 24 k-points, 96-point k-mesh for the field's response in a reduced basis): 5.3 min on 16 vCPUs (AMD EPYC).", "Together these used 25 vCPU-hours."]}}